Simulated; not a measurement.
{"formula": "Ta3Nb4W2", "space_group": "C2/m", "property": "relaxed structure and formation energy", "method": {"name": "r²SCAN", "program": "dft", "known_error": "On alloys and other crystals with few anions or none in our tests, it missed measured formation enthalpies by 0.05 eV per atom and volumes by 1.5% on average. Its competing phases and elements may have used any of our builds. Put on one zero, their energies agreed within 0.13 meV per atom in nine of ten, but about one magnetic run in fifty ended in another state."}, "notes": ["A learned potential took the relaxation's first steps, and DFT finished it. No distortion of lower symmetry was looked for, except any that an order of spins or orbitals brings, so the crystal may be unstable against one.", "The values with spin–orbit coupling rest on a further run, with no atom moved. All the others leave it out.", "The hull is built from a list of measured and predicted phases of these elements, in the same method. Most of those were relaxed by a learned potential and then loosely by DFT, which in a few left the potential's cell as it was.", "In our tests the cohesive energies of 22 transition metals missed by 0.4 eV per atom on average, and a compound carries its elements' errors in proportion.", "The states at the Fermi level are averaged over about 0.1 eV.", "A label such as Ta1 counts that element's sites, in the structure's order.", "The formation energy is relative to bcc Ta, bcc Nb and bcc W.", "Our list of phases has no other structure of this formula, so none was compared."], "structure": {"cell": {"a": 13.868, "b": 3.251, "c": 7.342, "beta": 108.34}, "sites": [["Ta", "2a", 0, 0, 0], ["Ta", "4i", 0.1114, 0, 0.6767], ["Nb", "4i", 0.2195, 0, 0.3266], ["Nb", "4i", 0.4434, 0, 0.6664], ["W", "4i", 0.3306, 0, 0.9984]], "relaxed_in": "r²SCAN", "before_relaxation": {"source": "a calculated one from the Alexandria database", "space_group": "C2/m", "cell": {"a": 13.928, "b": 3.267, "c": 7.362, "beta": 108.28}, "sites": [["Ta", "2a", 0, 0, 0], ["Ta", "4i", 0.1118, 0, 0.6756], ["Nb", "4i", 0.2202, 0, 0.3278], ["Nb", "4i", 0.4438, 0, 0.6667], ["W", "4i", 0.3308, 0, 0.9988]]}}, "values": {"formation_energy_eV_per_atom": -0.028, "energy_above_hull_meV_per_atom": 22, "cohesive_energy_eV_per_atom": 7.31, "band_gap_eV": 0.0, "states_at_fermi_level_per_eV_per_atom": 1.04, "unenhanced_sommerfeld_coefficient_mJ_per_K2_per_mol_of_atoms": 2.44, "density_g_per_cm3": 13.55, "volume_Å3_per_atom": 17.46, "magnetic_order": "none", "formation_energy_with_spin_orbit_eV_per_atom": -0.026, "band_gap_with_spin_orbit_eV": 0.0, "states_at_fermi_level_with_spin_orbit_per_eV_per_atom": 1.06, "dimensions_of_bonding": 3, "is_polar": false, "nearest_neighbours_Å": {"W–W": 2.77, "Nb–W": 2.79, "Ta–W": 2.79, "Nb–Nb": 2.8, "Ta–Nb": 2.82}, "neighbours": {"Ta1": "6 Nb (4 at 2.84 and 2 at 3.23 Å), 4 W at 2.85 Å and 4 Ta (2 at 3.21 and 2 at 3.25 Å)", "Ta2": "3 W (2 at 2.79 and 1 at 3.21 Å), 7 Nb (6 at 2.82 to 2.89 and 1 at 3.36 Å) and 4 Ta (1 at 3.21, 2 at 3.25 and 1 at 3.35 Å)", "Nb1": "3 W (2 at 2.79 and 1 at 3.24 Å), 7 Nb at 2.80 to 3.32 Å and 4 Ta (2 at 2.86, 1 at 3.23 and 1 at 3.36 Å)", "Nb2": "6 Nb (2 at 2.80 and 4 at 3.25 to 3.32 Å), 6 Ta (2 at 2.82, 2 at 2.84 and 2 at 2.89 Å) and 2 W at 3.28 and 3.32 Å", "W": "4 W (2 at 2.77 and 2 at 3.25 Å), 5 Ta (2 at 2.79, 2 at 2.85 and 1 at 3.21 Å) and 5 Nb (2 at 2.79 and 3 at 3.24 to 3.32 Å)"}, "lowest_mixture_of_other_formulas": [{"formula": "Nb", "share_of_atoms": 0.444}, {"formula": "Ta2W", "space_group": "I4/mmm", "share_of_atoms": 0.333, "formation_energy_eV_per_atom": -0.079, "structure_is_from": "Alexandria"}, {"formula": "TaW", "space_group": "Imma", "share_of_atoms": 0.222, "formation_energy_eV_per_atom": -0.107, "structure_is_from": "OQMD"}], "energy_above_that_mixture_meV_per_atom": 22}, "notes_on_the_results": {"notes": ["The relaxed crystal is itself among the listed phases, one from Alexandria.", "No lower state came from starting with parallel or opposed spins."]}, "run_times": {"relaxation_and_ground_state": ["The learned potential PET-MAD, first guess at the structure, which DFT may not use (9 atoms): 11 s on 4 vCPUs (AMD EPYC).", "r²SCAN single point, 4 runs (9 atoms): from 12 s (225 k-points, light settings) to 15 s (60 k-points, spin-polarised) on 4 vCPUs (AMD EPYC), summing to 55 s.", "r²SCAN single point, 17 runs: from 8 s (9 atoms, 225 k-points, spin-polarised, light settings) to 27 s (18 atoms, 120 k-points, spin-polarised, light settings) on 16 vCPUs, summing to 3.4 min.", "r²SCAN relaxation (9 atoms, 240 k-points, 7 steps): 15 s on 16 vCPUs (AMD EPYC).", "r²SCAN single point with band energies (9 atoms, 288 k-points, bands at 386 k-points): 13 s on 16 vCPUs (AMD EPYC).", "r²SCAN single point with density of states (9 atoms, 108 k-points, 864-point k-mesh for the density of states): 9 s on 16 vCPUs (AMD EPYC).", "r²SCAN+SOC single point with density of states (9 atoms, 108 k-points, 864-point k-mesh for the density of states): 32 s on 16 vCPUs (AMD EPYC).", "Together these used 77 vCPU-minutes."]}}